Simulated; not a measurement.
{"film": "amorphous InGaZnO₄", "defect": "one H in an oxygen vacancy", "method": "Plane-wave PAW DFT in VASP 6.6.1, with the potentials In_d, Ga_d_GW, Zn, O and H, at 450 eV, in a periodic amorphous cell of about 72 metal atoms, made self-consistent at the one k-point (¼, ¼, ¼). Each run begins with a rough one in PBEsol, which in a charged cell gives a BRMIX warning, as it starts from neutral atoms. Every run is a single point at a structure that r²SCAN relaxed in our DFT code, in a cell that a learned potential had quenched. A defect's structure is a minimum from a search about one site. It needn't be the lowest there, nor its charge the stable one. The cell has one defect for about 100 O, and a uniform background cancels any charge. Its O are matched to the perfect film's by the least movement, which also names any vacant site, and a distance from the defect is from the nearest of that site and its H. r²SCAN and LAK are meta-GGAs, and HSE06 is a screened hybrid. A quadrupole coupling, as NMR sees it, is C_Q = eQV_zz/h, where V_zz is the largest principal value in size of the electric field gradient at the nucleus, with the atoms at rest and no spin. η is that tensor's asymmetry, from 0 to 1, and near 1 the sign of C_Q means little. Q is 2.85783 for ²H, −25.58 for ¹⁷O, 772 for ¹¹⁵In, 107 for ⁷¹Ga and 122 for ⁶⁷Zn, in mb (Pyykkö, Mol. Phys. 116, 1328, 2018), the last good to 8%. The cores are frozen, so their polarisation is left out. The atoms described are any H, any hydroxyl's O, the nearest metal to any H on metal and, where electrons are trapped, the nearby metal or pair of metals whose spheres gain most s electrons in r²SCAN. Beside an H, those must also match the metals that hold the electrons in our DFT code. If that leaves no O or no metal, the most changed one is added, which is that within 4 Å whose 1s level the defect moves most, up or down. In, Ga and Zn count as bonded to O within 2.65, 2.35 and 2.5 Å, and to H within 2.45, 2.2 and 2.25, and H to O within 1.3.", "film's_making": "The film is modelled by 8 cubic, periodic and stoichiometric cells of 168 atoms, with no surface and no hydrogen of their own. A learned potential cooled each from a melt, at 10 K/ps from 1,900 to 700 K, at no pressure. r²SCAN relaxed the cells to zero pressure, though a cube keeps a shear stress of about 1 GPa, and aged them: it put a vacancy (neutral, and +2) or a proton at each O, or a hydride beside each metal atom, relaxed, undid that and relaxed again, and kept any form that was over 0.04 eV lower with no O–O or metal–metal bond. A wider search can still find lower ones. A sputtered or ALD film isn't made so, and its structure may differ.", "known_errors": "Against PySCF's r²SCAN with all electrons in 11 small molecules, the gradients at In, Ga and Zn were on average 10 to 12% too small with the usual potentials, and 2 to 4% with semicore ones, which free the next s and p shells. With either they were about 4% too small at O, and 3% too large at H. In four cells of amorphous InGaZnO₄, semicore potentials raised In's by 10%, Ga's by 9% and Zn's by 4%. No value here is corrected for that. In five defects' cells with the usual potentials, a cutoff of 600 eV or four k-points moved an element's in r²SCAN by under 1% on average. No larger cell was tried, and no second code has repeated a film.", "lab_check": "Against seven measured couplings of Zn, Ga and O in crystalline oxides and hydroxides, r²SCAN's median miss was 20%, which misses our bar of 15%, LAK's 20% and HSE06's 18%. r²SCAN's were 20 to 26% too small at three Ga, 43% at the one Zn, and up to 17% too large at three O. With semicore potentials, which we tried afterwards, its median miss was 18%. We found none at In or H, or in a film.", "series": "Quadrupole couplings: single H atoms in oxygen vacancies in amorphous InGaZnO₄", "cell": {"name": "cell 6, site 119", "atoms_with_no_defect": "In24 Ga24 Zn24 O96", "side_Å": 12.75, "film's_density_g/cm³": 5.84}, "charge": "+1", "hydrogen_is": "H on metal", "metals_about_the_vacant_site_in_the_perfect_film": "In3Zn", "atoms_within_4_Å_of_the_defect_or_described_below,_by_their_numbers_in_this_cell,_xyz_in_Å": "the vacant site: 0.29 0.07 -0.22; H 167: 0.00 0.00 0.00; Zn 52: 0.50 -0.18 1.54; In 14: -1.41 1.48 -0.45; In 3: -0.02 -1.53 -1.90; In 1: 2.06 1.88 -0.41; O 166: -1.16 0.24 -2.35; O 147: 0.26 2.47 -1.28; O 142: 2.09 1.01 1.47; O 102: -1.33 -2.42 -0.31; O 74: 1.11 -2.02 1.79; O 127: 2.43 0.72 -2.15; Zn 68: 0.57 1.27 -2.98; O 105: 1.60 -2.54 -1.21; O 91: -1.24 2.49 1.37; O 126: -3.05 0.23 -0.59; O 106: -0.49 0.12 3.14; Ga 25: 2.41 -2.32 0.44; Zn 61: -0.62 -2.94 1.46; O 87: 3.53 -0.93 0.34; O 84: 0.74 -0.62 -3.81; Ga 38: -0.94 1.88 3.08; In 16: -3.33 -1.75 0.31; Ga 29: -2.92 -0.42 -2.57", "nuclei": [{"nucleus": "²H of atom 167", "is": "an H on metal", "neighbours_(and_how_many_O_each_metal_has)": "Zn at 1.63 Å (3 O), In at 2.09 Å (5 O), In at 2.44 Å (5 O); nearest O at 2.63 and 2.75 Å", "C_Q_MHz": {"r²SCAN": 0.053, "LAK": 0.054, "HSE06": 0.054}, "η": {"r²SCAN": 0.43, "LAK": 0.43, "HSE06": 0.45}}, {"nucleus": "¹⁷O of atom 166", "is": "the most changed O within 4 Å", "neighbours_(and_how_many_O_each_metal_has)": "Ga at 1.89 Å (5 O), Zn at 2.11 Å (5 O), In at 2.14 Å (5 O), In at 2.29 Å (5 O)", "from_the_defect_Å": 2.58, "in_the_perfect_film": "Ga at 1.86 Å (5 O), Zn at 2.13 Å (5 O), In at 2.23 Å (6 O), In at 2.34 Å (6 O)", "moved_from_there_Å": 0.22, "in_the_perfect_film_in_r²SCAN": {"C_Q_MHz": -3.56, "η": 0.74}, "C_Q_MHz": {"r²SCAN": 4.0, "LAK": 3.88, "HSE06": 4.07}, "η": {"r²SCAN": 0.43, "LAK": 0.42, "HSE06": 0.42}}, {"nucleus": "⁶⁷Zn of atom 52", "is": "the nearest metal to an H on metal", "neighbours": "O at 1.90, 1.96 and 1.99 Å; H at 1.63 Å; nearest metal Ga at 2.95 Å", "from_the_defect_Å": 1.63, "in_the_perfect_film": "O at 1.90, 1.91, 1.96 and 2.01 Å; nearest metal Ga at 2.93 Å", "moved_from_there_Å": 0.12, "in_the_perfect_film_in_r²SCAN": {"C_Q_MHz": -20.4, "η": 0.72}, "C_Q_MHz": {"r²SCAN": -14.0, "LAK": -14.2, "HSE06": -14.8}, "η": {"r²SCAN": 0.58, "LAK": 0.58, "HSE06": 0.56}}], "other_atoms_within_4_Å": {"columns": "the atom (and its neighbours), its distance from the defect in Å, C_Q in MHz in the perfect film in r²SCAN, the same here in r²SCAN, LAK and HSE06, and η here in r²SCAN", "rows": ["In 14 (5 O and 1 H, was 6 O) 2.09 -182 -224 -222 -235 0.75", "In 3 (5 O and 1 H, was 6 O) 2.34 180 -222 -221 -234 0.24", "In 1 (5 O, was 6 O) 2.54 168 191 189 200 0.29", "O 147 (In3Zn) 2.63 1.86 1.74 1.62 1.90 0.05", "O 142 (InGa2Zn) 2.65 1.11 1.41 1.34 1.45 0.18", "O 102 (In2GaZn) 2.78 1.52 1.88 1.78 1.98 0.41", "O 74 (GaZn3) 2.92 1.91 -1.70 -1.68 -1.77 0.93", "O 127 (InGaZn2) 2.96 3.50 4.08 3.78 4.25 0.37", "Zn 68 (5 O) 3.02 18.7 17.6 18.1 17.7 0.73", "O 105 (In2Ga) 3.09 4.23 4.61 4.20 4.90 0.52", "O 91 (InGaZn) 3.11 3.96 3.95 3.76 4.12 0.81", "O 126 (In2Ga2) 3.12 2.67 3.06 2.94 3.16 0.31", "O 106 (GaZn2) 3.18 2.75 3.23 3.04 3.35 0.11", "Ga 25 (4 O) 3.27 -18.4 -19.7 -19.7 -20.5 0.32", "Zn 61 (4 O) 3.34 -14.9 -13.5 -13.8 -14.0 0.37", "O 87 (InGa2) 3.44 4.33 4.50 4.24 4.63 0.52", "O 84 (In2Zn2) 3.68 -2.74 -2.98 -2.77 -3.11 0.76", "Ga 38 (4 O) 3.73 9.5 11.7 11.7 12.3 0.40", "In 16 (6 O) 3.77 -310 -279 -277 -295 0.74", "Ga 29 (5 O) 3.91 13.8 10.7 11.1 11.2 0.09"]}, "run_times": ["r²SCAN ground state, with core levels and field gradients, in VASP, 2 runs (168 atoms): 497 to 639 s each on 16 vCPUs (Intel Xeon).", "LAK ground state, with core levels and field gradients, in VASP (168 atoms): 602 s on 16 vCPUs (AMD EPYC).", "HSE06 ground state, with core levels and field gradients, in VASP (168 atoms): 3,039 s on 16 vCPUs (AMD EPYC)."]}